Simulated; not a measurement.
{"material": "amorphous Ge₃₇Sb₁₄Te₄₉", "nominal_atomic_percent": {"Ge": 37.0, "Sb": 14.0, "Te": 49.0}, "how_its_cells_were_made": "A learned potential (a NEP) cooled 6 melts of about 100 atoms (starting temperature 1200 K) at 0.7 to 2.1 K/ps, under 0.3 GPa, and another, PET-MAD, annealed them. VASP, in r²SCAN+rVV10 without spin, then relaxed each glass's atoms and volume at 0 K. The melts were cooled under a load, which was chosen to bring six trial glasses near their measured densities. So fast a quench leaves more disorder than a real glass has, and the composition may really crystallise or unmix.", "cell": "Number 6 of 6. One cell's values scatter about the glass's.", "atoms_in_the_cell": {"Ge": 37, "Sb": 14, "Te": 49}, "structure": {"method": "A learned potential's quench, last relaxed in r²SCAN+rVV10 by our DFT code.", "cubic_cell_side_angstrom": 14.807, "positions_angstrom": {"Ge": [[5.91, 2.11, 8.82], [1.36, 5.35, 9.57], [4.82, 1.37, 12.69], [3.62, 8.52, 2.84], [10.07, 14.41, 10.31], [4.55, 4.82, 3.27], [5.09, 5.25, 11.19], [6.27, 7.79, 8.51], [5.54, 9.72, 9.76], [14.15, 4.33, 14.45], [9.52, 7.8, 3.43], [8.16, 2.27, 3.25], [3.94, 1.9, 2.67], [4.5, 13.26, 9.38], [4.66, 12.95, 0.81], [12.25, 2.38, 5.09], [1.02, 0.92, 3.31], [11.87, 0.43, 12.95], [4.69, 14.34, 2.83], [2.59, 6.76, 14.7], [0.55, 12.05, 2.29], [5.26, 12.72, 11.71], [11.33, 13.92, 8.24], [9.56, 5.13, 7.01], [14.4, 12.08, 10.59], [7.84, 8.72, 6.81], [7.68, 14.02, 10.99], [8.26, 7.42, 10.16], [0.1, 7.22, 2.69], [5.76, 14.14, 13.75], [6.98, 1.19, 5.18], [7.23, 8.24, 4.47], [5.63, 11.45, 8.04], [10.68, 8.61, 14.44], [2.26, 12.81, 0.13], [10.88, 1.62, 0.21], [12.9, 9.22, 2.55]], "Sb": [[3.75, 7.87, 7.37], [3.6, 0.77, 8.41], [12.9, 7.34, 11.53], [14.34, 5.15, 6.35], [6.97, 10.66, 11.76], [5.85, 4.78, 8.59], [0.95, 2.71, 12.77], [4.99, 9.48, 13.52], [0.05, 13.53, 6.63], [2.88, 9.34, 9.78], [10.6, 11.17, 0.56], [10.75, 5.15, 1.37], [5.46, 10.23, 3.86], [12.66, 12.68, 4.89]], "Te": [[8.69, 7.35, 0.81], [12.86, 2.89, 1.5], [6.32, 10.86, 0.84], [3.03, 11.45, 12.64], [2.97, 4.22, 7.88], [13.41, 10.95, 0.39], [6.63, 13.53, 4.36], [14.39, 0.29, 13.38], [2.87, 6.71, 11.29], [4.69, 2.37, 5.35], [4.94, 6.79, 1.34], [10.3, 7.78, 7.02], [12.01, 3.82, 7.45], [8.31, 14.0, 13.57], [14.68, 7.15, 8.34], [6.24, 3.06, 1.65], [7.09, 1.85, 11.15], [0.02, 9.28, 11.86], [2.04, 9.31, 0.92], [10.98, 1.96, 11.05], [9.64, 0.37, 2.18], [10.82, 0.16, 5.86], [2.13, 7.06, 4.46], [14.33, 3.77, 10.53], [2.47, 13.52, 4.11], [12.88, 6.38, 4.33], [1.15, 4.97, 1.51], [13.9, 10.8, 8.22], [2.64, 0.73, 0.04], [10.28, 10.44, 3.29], [8.01, 11.37, 6.95], [11.17, 11.29, 7.99], [10.46, 8.85, 11.82], [12.9, 6.89, 14.43], [6.17, 5.94, 5.12], [14.51, 10.35, 4.4], [13.59, 14.19, 2.65], [13.72, 14.6, 9.01], [3.8, 10.49, 6.28], [9.55, 3.67, 14.11], [0.1, 1.53, 5.8], [2.13, 12.18, 9.01], [2.76, 0.68, 11.14], [9.59, 4.33, 3.9], [8.86, 4.87, 9.67], [11.41, 12.78, 12.01], [6.88, 6.68, 12.39], [4.26, 3.85, 13.31], [8.05, 1.29, 7.55]]}}, "density": {"method": "The volume that VASP's r²SCAN+rVV10 gave after the learned potential's quench.", "known_error": "It was about 4% under the measured density in 32 chalcogenide glasses and films.", "g_per_cm3": 5.44}, "thermal_conductivity": {"method": "Calculated by the harmonic theory of Allen and Feldman, in r²SCAN+rVV10 without spin, by our plane-wave PAW DFT code. That relaxed the cell's atoms again at its volume, to 0.003 eV/Å, and found its force constants by perturbation theory, at 300 eV and Γ. They were interpolated to 4×4×4 wavevectors. The long-ranged forces of the Born charges are left out in this cell, where the filled and empty levels at that k-point, which may be a defect's, lie within 0.5 eV, and the levels there are smeared by 0.05 eV. A mode's diffusivity sums its couplings to the others by the heat flux, and we gave that sum's delta function a Gaussian's standard deviation of 0.31 meV, which is four spacings of the lower half of the modes. The modes have Bose–Einstein statistics, and the structure is frozen at every temperature. Anharmonicity, the long free paths of sound waves, any electrons' heat and a film's interfaces are left out.", "known_error": "It usually reads low, and it failed its check on changes. For about 35 chalcogenide glasses and films at room temperature, it gave a median of about 0.75 of the measured value, and 0.6 to 1.15 for eight in ten. Most bulk selenides read about 0.7, as did Ge₂Sb₂Te₅, the best-measured film, while one laboratory's films and two Te-rich glasses mostly read high. It followed the changes among bulk Ge–Ga–Se glasses, but among like tellurides it did worse than assuming none. Other temperatures are unchecked, and many such glasses soften or crystallise below 600 K.", "at_300_k_w_per_m_k": 0.142, "along_x_y_and_z_at_300_k_w_per_m_k": [0.142, 0.133, 0.149], "by_temperature_w_per_m_k": {"100 K": 0.132, "150 K": 0.138, "200 K": 0.14, "250 K": 0.141, "300 K": 0.142, "400 K": 0.142, "500 K": 0.142, "600 K": 0.143}}, "notes_on_the_results": {"remarks": ["3 of the 6 melts showed Bragg peaks at first, and ended amorphous only when cooled again, faster."]}, "run_times": ["r²SCAN+rVV10 relaxation, perturbation theory and Allen–Feldman sums in our DFT code (100 atoms): 2,920 s on 16 vCPUs (AMD EPYC)."]}